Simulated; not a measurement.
{"formula": "ScTiSbO6", "space_group": "P-31c", "property": "Mössbauer parameters", "of": {"nucleus": "121Sb"}, "method": {"name": "r²SCAN", "program": "dft", "known_error": "In our tests its isomer shifts missed 16 measured ones by 0.5 mm/s on average, and its quadrupole couplings missed 83 measured ones of various elements, three of them Sb's, by 10% in the median."}, "notes": ["The parameters are for atoms at rest. Velocities are for the γ ray of 37.13 keV. The coupling is eQVzz, for the ground level's tabulated quadrupole moment Q of −543 mb (Stone, IAEA, INDC(NDS)-0833, 2021).", "The isomer shift is against InSb, from the density at the nucleus by a straight line that is fitted to the measured shifts of 16 sites. In our tests that line put InSb itself at +0.47 mm/s, and not at zero. How well it ranks similar crystals hasn't been tested.", "Spin–orbit coupling is left out, which can move the gradients at and beside Sb. In our tests it moved some heavy elements' by next to nothing, and Bi's in Bi₂Se₃ by over half.", "The remaining notes are on the crystal's structure and ground state.", "In a wide-gap oxide of Ti, V, Nb, Ta, Mo or W, the gap in r²SCAN is typically 0 to 15% below the measured edge of absorption, by our tests."], "values": {"sites": {"Sb": {"isomer_shift_mm_per_s": 8.28, "quadrupole_coupling_mm_per_s": -1.49, "Vzz_1e21_V_per_m2": 3.39, "asymmetry": 0, "Vzz_axis": "along c"}}}, "structure": {"cell": {"a": 5.103, "c": 9.12}, "sites": [["Sc", "2b", 0, 0, 0], ["Ti", "2c", "1/3", "2/3", 0.25], ["Sb", "2d", "2/3", "1/3", 0.25], ["O", "12i", 0.0025, 0.3497, 0.1334]], "relaxed_in": "r²SCAN", "starting_structure": "a calculated one from the Alexandria database"}, "ground_state": {"method": "r²SCAN", "program": "dft", "energy_above_hull_meV_per_atom": 58, "magnetic_order": "none"}, "notes_on_the_results": {"notes": ["By Löwdin's projections, Sb's valence shell holds 0.97 s and 1.77 p electrons, of which the p orbital along the axis of Vzz holds 0.58 electrons, and the two across it 0.60 each on average. These counts move charge from anions to cations, so they compare only between sites with like neighbours, and to about 0.03 electron. In our tests an imbalance of under 0.2 electron followed the gradient poorly. In a few test crystals an s electron was worth about −19 mm/s of shift, and a p electron +1."]}, "run_times": {"this_property": ["r²SCAN single point with electric field gradients (18 atoms, 256 k-points): 14 s on 4 vCPUs (AMD EPYC).", "r²SCAN single point (18 atoms, 256 k-points): 22 s on 4 vCPUs (AMD EPYC).", "Together these used 2.4 vCPU-minutes."]}}